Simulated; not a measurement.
{"material": "amorphous SiO₂/largely crystalline HfO₂ with an oxide layer of P, at 10.9×10¹⁴ cations/cm²", "family": "thinner and thicker dipole layers between amorphous silica and largely crystalline hafnia", "design": {"dopant": "P", "codopant": null, "share": 50, "cations": 12}, "added_cations_1e14_per_cm2": {"P": 10.88}, "method": "Learned potentials made this structure. NEP89 quenched the two films, and PET-MAD relaxed them, and then, with every mass set to 25 u, melted the middle of the stack at 5000 K, held it at 3200 K for 4.5 ps, cooled it to 1400 K in 9 ps and then to 100 K, and relaxed it. r²SCAN at 500 eV (PAW, Γ point, dipole correction) then relaxed it for up to 12 steps, towards 0.12 eV/Å. Atoms tagged 0 stayed where the potentials put them, and those tagged 2 moved as one body. The undoped stacks' and crystalline oxides' values were calculated beforehand in the DFT code, with the same PAW files. A threshold shift is the vacuum step of a blank, which is the same stack with a layer of HfO₂, less this stack's. In trials with P alone, at eight cations a cell, no chain of bonds joined the silica to the hafnia in 3 of 16 cells. The shift of such a cell is that of two separate faces with the oxide between them, and not of a bonded gate stack. The blank's layer has as many cations as this one. What HSE06 adds to the blank is taken from a blank with eight. No cell was tested for whether bonds still join the silica to the hafnia.", "check_against_measurements": "At this dose the method failed its check. With La, Al and Y, mean shifts from the blank were 0.37 V off, where predicting no shift gives 0.29, though the three came out in the measured order. From the stack with no layer, which wasn't the check's zero, they were 0.20 V off. The measured values were interpolated or scaled from other doses, and the other elements and quantities are unchecked at this one. No measured shift was compared for P.", "limits": "There is no silicon channel, gate metal or fixed charge, and the layer was put at the interface by hand. The potentials have no explicit long-range electrostatics. PET-MAD's energies favour large dipoles more than r²SCAN's do, so it probably exaggerates differences between layers. The slab's free faces can set its gap. The melt's height is fixed by an assumed volume for each oxide, which the added thickness mostly repeats.", "note": "This is one small glass. Its step scatters from glass to glass by 0.6 to 1.2 V, depending on the layer, so only the mean of many is a prediction. A state's shares are as the DFT code divides it among the atoms, and another division would give other shares.", "zero_of_the_shifts": "The blank only adds HfO₂ to HfO₂, which should shift nothing, yet its vacuum step lies 0.41 ± 0.05 V from that of the stack with no layer, for an unknown cause. So the zero of these shifts is unsure by about that much, and those from the blank were mostly more negative than the measured ones.", "threshold_shift_of_all_cells_V": {"mean": -1.039, "standard_error": 0.156, "cells": 119, "mean_from_the_stack_with_no_layer": -0.634}, "r2SCAN": {"vacuum_step_hafnia_less_silica_eV": -0.726, "slab_gap_eV": 4.359, "highest_filled_state_shares": {"Si": 0.05, "O": 0.94, "Hf": 0.0, "P": 0.0}, "lowest_empty_state_shares": {"Si": 0.0, "O": 0.4, "Hf": 0.59, "P": 0.0}, "threshold_shift_V": -0.014, "largest_force_left_eV_per_angstrom": 0.118, "dopants": {"P": {"effective_coordination_number": 3.87, "oxygen_bond_angstrom": 1.533, "share_of_its_oxygens_on_Si": 0.17, "share_of_its_oxygens_on_Hf": 0.6}}, "Si_O_Si_bridges": 45, "oxygens_on_one_Si": 7, "O_O_bonds": 0}, "structure_from_the_learned_potentials": {"cell_angstrom": [10.5, 10.5, 33.0], "elements": "Si O O Si Si Si Si O O Si Si O Si O O O O O O Si O O Si O O O O Si O Si O Si O O O O O O Si O O O Si O Si O Si Si O Si O Si Si O O Si O O O O O O O Si O Si O O O O O O O O O O Hf O O O O O O Hf Hf O Hf Hf Hf Hf O Hf O O Hf Hf Hf O O O O O O Hf Hf O O O O O O O Hf O O Hf O O O O O Hf O Hf O O O O O O O Hf O Hf O Hf Hf O O O Hf O Hf Hf O O O O O O P O O P O O O P O P O O O O P O O P O O O P O P P O P P O O O O O O O P", "tags": "111001111100101010001101100110101000101010111000011100101001101101110101111211211211111112111211211121221121112122111221211122121221121121112211111111111111111111111111111111111111111111", "positions_angstrom": [[4.758, 9.602, 14.394], [4.267, 4.378, 10.68], [3.466, 7.897, 11.167], [3.596, 3.694, 6.524], [5.059, 10.08, 8.344], [7.518, 4.683, 12.043], [2.209, 5.605, 13.864], [10.313, 2.225, 13.193], [8.213, 8.645, 16.275], [2.016, 7.352, 11.488], [6.963, 6.134, 8.111], [6.933, 4.547, 8.402], [10.047, 9.342, 10.873], [4.485, 0.013, 5.133], [7.082, 1.58, 15.639], [4.47, 0.942, 7.648], [4.92, 0.796, 16.83], [0.477, 1.61, 7.791], [4.698, 9.013, 7.196], [1.615, 8.083, 6.983], [3.578, 5.039, 13.214], [10.178, 5.766, 9.265], [4.222, 6.594, 6.477], [0.204, 4.054, 11.328], [6.066, 4.201, 12.622], [10.227, 4.294, 7.133], [6.672, 10.283, 8.51], [4.583, 9.097, 11.371], [3.884, 2.58, 12.513], [5.058, 1.201, 6.13], [8.771, 4.366, 13.052], [3.952, 9.093, 5.732], [10.05, 10.358, 9.624], [4.401, 7.62, 5.196], [2.312, 8.982, 5.774], [0.42, 6.954, 6.91], [1.805, 6.956, 13.072], [8.428, 6.353, 7.409], [4.32, 3.202, 9.535], [5.656, 6.439, 7.219], [0.883, 8.47, 11.093], [4.059, 3.789, 8.071], [3.278, 1.458, 11.518], [3.328, 2.003, 10.008], [7.209, 3.258, 9.318], [4.502, 2.638, 5.68], [7.608, 0.792, 7.611], [0.862, 3.185, 7.608], [8.03, 2.126, 8.483], [7.32, 7.624, 10.858], [4.764, 8.741, 13.102], [0.788, 4.89, 10.073], [9.959, 5.845, 7.649], [2.048, 3.235, 6.508], [8.75, 8.422, 10.945], [10.395, 0.1, 8.045], [6.974, 7.102, 9.375], [1.39, 3.783, 9.035], [3.802, 5.15, 5.875], [4.456, 9.662, 9.741], [1.617, 1.323, 11.746], [8.996, 0.065, 7.182], [0.997, 4.517, 13.772], [4.482, 4.085, 12.279], [0.916, 9.347, 7.784], [10.296, 3.891, 12.884], [5.796, 2.551, 9.654], [6.185, 8.667, 11.229], [6.688, 1.162, 6.295], [1.823, 5.982, 10.636], [2.917, 7.122, 7.392], [7.471, 6.267, 11.747], [6.413, 1.989, 23.246], [1.604, 2.582, 20.867], [0.889, 8.032, 23.464], [6.724, 0.316, 27.867], [0.354, 3.866, 21.551], [8.221, 5.518, 17.205], [8.654, 6.092, 26.226], [9.854, 5.053, 20.172], [6.406, 2.86, 20.426], [9.918, 4.052, 25.485], [2.614, 5.962, 15.445], [7.888, 0.918, 19.59], [9.724, 8.1, 22.208], [1.832, 5.325, 20.826], [2.631, 1.642, 22.276], [5.053, 6.989, 23.375], [0.21, 2.39, 24.554], [5.252, 5.892, 26.736], [8.98, 7.439, 24.043], [5.494, 2.407, 24.99], [8.207, 7.102, 21.288], [3.564, 9.484, 26.694], [5.908, 10.417, 22.983], [10.32, 6.005, 24.893], [7.59, 7.67, 25.52], [3.951, 2.675, 23.642], [0.932, 9.536, 16.067], [9.192, 0.67, 16.65], [6.636, 4.894, 27.71], [3.497, 7.786, 24.327], [0.356, 7.593, 25.99], [5.484, 9.935, 26.676], [1.974, 6.649, 22.437], [7.511, 0.614, 21.511], [7.398, 2.759, 25.777], [6.098, 6.202, 24.889], [9.154, 3.058, 15.751], [6.358, 8.569, 23.781], [1.976, 2.556, 25.611], [4.047, 0.152, 23.666], [2.728, 0.627, 25.439], [6.05, 7.963, 26.846], [10.415, 4.89, 17.798], [0.77, 6.268, 19.414], [9.599, 2.727, 22.87], [6.369, 0.348, 25.059], [4.61, 4.179, 25.713], [3.575, 7.656, 21.477], [3.497, 6.624, 27.238], [2.927, 4.163, 24.581], [7.237, 5.367, 19.752], [9.793, 9.311, 17.412], [8.532, 9.35, 26.138], [9.876, 0.884, 25.582], [0.186, 5.625, 22.857], [8.889, 2.48, 27.816], [0.698, 7.653, 20.855], [1.825, 5.718, 25.204], [4.444, 1.37, 26.263], [3.443, 2.171, 17.308], [2.548, 0.931, 18.666], [8.166, 1.008, 26.697], [1.452, 0.857, 23.738], [10.209, 9.365, 24.874], [8.29, 4.135, 26.911], [1.548, 3.421, 23.223], [4.432, 1.448, 21.151], [9.477, 9.817, 23.029], [2.447, 7.751, 25.994], [1.443, 9.682, 25.742], [7.79, 2.658, 22.032], [8.599, 4.245, 18.79], [4.44, 5.936, 17.276], [2.185, 1.261, 15.92], [8.998, 2.614, 20.229], [10.141, 6.264, 15.55], [5.197, 0.719, 14.336], [5.904, 0.778, 19.242], [4.33, 8.464, 20.433], [1.161, 0.201, 13.921], [8.779, 9.829, 19.018], [5.232, 1.975, 19.961], [9.958, 7.258, 17.896], [3.172, 9.666, 14.93], [10.02, 10.472, 12.144], [9.663, 5.986, 16.897], [5.907, 6.28, 21.667], [7.296, 5.874, 21.206], [6.304, 7.559, 17.335], [5.892, 9.103, 15.461], [0.965, 9.543, 18.808], [4.912, 7.465, 19.324], [0.524, 0.957, 12.737], [4.425, 2.802, 18.966], [1.889, 0.029, 21.001], [5.519, 1.528, 15.625], [6.927, 6.85, 14.908], [3.382, 9.291, 19.54], [3.881, 0.055, 11.89], [2.079, 10.264, 19.529], [7.775, 4.724, 22.127], [2.92, 5.563, 16.903], [6.913, 7.963, 15.839], [2.75, 4.076, 17.076], [8.446, 1.978, 16.429], [1.892, 10.405, 15.324], [5.393, 9.23, 21.16], [7.926, 2.409, 17.876], [4.812, 2.867, 15.691], [3.862, 8.395, 17.141], [2.139, 6.373, 17.907], [7.863, 3.779, 10.707], [3.568, 5.505, 23.135], [4.808, 7.455, 17.71]]}, "structure_after_r2SCAN": {"cell_angstrom": [10.5, 10.5, 33.0], "elements": "Si O O Si Si Si Si O O Si Si O Si O O O O O O Si O O Si O O O O Si O Si O Si O O O O O O Si O O O Si O Si O Si Si O Si O Si Si O O Si O O O O O O O Si O Si O O O O O O O O O O Hf O O O O O O Hf Hf O Hf Hf Hf Hf O Hf O O Hf Hf Hf O O O O O O Hf Hf O O O O O O O Hf O O Hf O O O O O Hf O Hf O O O O O O O Hf O Hf O Hf Hf O O O Hf O Hf Hf O O O O O O P O O P O O O P O P O O O O P O O P O O O P O P P O P P O O O O O O O P", "tags": "111001111100101010001101100110101000101010111000011100101001101101110101111211211211111112111211211121221121112122111221211122121221121121112211111111111111111111111111111111111111111111", "positions_angstrom": [[4.535, 9.552, 14.373], [4.233, 4.381, 10.681], [3.344, 7.928, 11.099], [3.596, 3.694, 6.524], [5.059, 10.08, 8.344], [7.458, 4.677, 12.045], [2.138, 5.605, 13.838], [10.252, 2.224, 13.193], [7.965, 8.564, 16.221], [1.923, 7.357, 11.483], [6.963, 6.134, 8.111], [6.933, 4.547, 8.402], [9.952, 9.347, 10.861], [4.485, 0.013, 5.133], [6.846, 1.455, 15.62], [4.47, 0.942, 7.648], [4.661, 0.729, 16.803], [0.477, 1.61, 7.791], [4.698, 9.013, 7.196], [1.615, 8.083, 6.983], [3.524, 5.061, 13.212], [10.158, 5.758, 9.264], [4.222, 6.594, 6.477], [0.147, 4.023, 11.306], [6.01, 4.188, 12.631], [10.227, 4.294, 7.133], [6.672, 10.283, 8.51], [4.488, 9.089, 11.352], [3.795, 2.597, 12.514], [5.058, 1.201, 6.13], [8.72, 4.376, 13.044], [3.952, 9.093, 5.732], [10.022, 10.349, 9.608], [4.401, 7.62, 5.196], [2.312, 8.982, 5.774], [0.42, 6.954, 6.91], [1.738, 6.969, 13.071], [8.428, 6.353, 7.409], [4.295, 3.204, 9.539], [5.656, 6.439, 7.219], [0.766, 8.455, 11.115], [4.059, 3.789, 8.071], [3.211, 1.467, 11.511], [3.284, 2.018, 10.005], [7.187, 3.251, 9.315], [4.502, 2.638, 5.68], [7.608, 0.792, 7.611], [0.862, 3.185, 7.608], [8.03, 2.126, 8.483], [7.238, 7.618, 10.862], [4.576, 8.693, 13.084], [0.755, 4.872, 10.072], [9.959, 5.845, 7.649], [2.048, 3.235, 6.508], [8.646, 8.45, 10.928], [10.395, 0.1, 8.045], [6.929, 7.104, 9.371], [1.39, 3.783, 9.035], [3.802, 5.15, 5.875], [4.438, 9.664, 9.729], [1.547, 1.303, 11.743], [8.996, 0.065, 7.182], [0.937, 4.51, 13.746], [4.425, 4.092, 12.283], [0.916, 9.347, 7.784], [10.235, 3.886, 12.862], [5.771, 2.548, 9.647], [6.084, 8.624, 11.269], [6.688, 1.162, 6.295], [1.769, 5.963, 10.668], [2.917, 7.122, 7.392], [7.408, 6.26, 11.744], [6.016, 1.933, 23.218], [1.205, 2.499, 20.827], [0.473, 7.978, 23.417], [6.302, 0.241, 27.822], [-0.044, 3.788, 21.514], [7.934, 5.455, 17.174], [8.232, 6.018, 26.182], [9.485, 5.008, 20.13], [6.065, 2.808, 20.392], [9.496, 3.977, 25.44], [2.46, 5.951, 15.436], [7.576, 0.846, 19.559], [9.323, 8.018, 22.157], [1.46, 5.234, 20.82], [2.251, 1.572, 22.235], [4.641, 6.917, 23.333], [-0.202, 2.319, 24.523], [4.83, 5.818, 26.691], [8.575, 7.381, 24.01], [5.069, 2.345, 24.954], [7.789, 7.03, 21.256], [3.143, 9.409, 26.65], [5.52, 10.357, 22.95], [9.893, 5.929, 24.86], [7.169, 7.596, 25.476], [3.534, 2.591, 23.611], [0.689, 9.452, 16.019], [8.984, 0.599, 16.595], [6.214, 4.819, 27.665], [3.056, 7.697, 24.258], [-0.066, 7.519, 25.946], [5.062, 9.86, 26.631], [1.578, 6.595, 22.419], [7.14, 0.549, 21.466], [6.976, 2.684, 25.732], [5.667, 6.124, 24.842], [8.882, 2.985, 15.696], [5.931, 8.492, 23.752], [1.554, 2.481, 25.566], [3.655, 0.073, 23.598], [2.306, 0.553, 25.394], [5.628, 7.888, 26.802], [10.111, 4.793, 17.785], [0.456, 6.172, 19.387], [9.199, 2.672, 22.848], [5.948, 0.273, 25.014], [4.188, 4.105, 25.668], [3.185, 7.556, 21.396], [3.076, 6.549, 27.194], [2.505, 4.098, 24.536], [6.861, 5.298, 19.706], [9.526, 9.238, 17.374], [8.111, 9.275, 26.093], [9.455, 0.809, 25.537], [-0.216, 5.576, 22.818], [8.467, 2.405, 27.771], [0.312, 7.567, 20.807], [1.403, 5.644, 25.159], [4.023, 1.295, 26.218], [3.18, 2.099, 17.259], [2.247, 0.864, 18.612], [7.744, 0.934, 26.652], [1.056, 0.795, 23.688], [9.785, 9.291, 24.833], [7.869, 4.06, 26.867], [1.138, 3.356, 23.183], [4.082, 1.402, 21.111], [9.058, 9.735, 22.976], [2.026, 7.676, 25.949], [1.021, 9.608, 25.698], [7.4, 2.578, 22.014], [8.254, 4.185, 18.764], [4.203, 5.863, 17.3], [1.941, 1.18, 15.877], [8.645, 2.554, 20.22], [9.885, 6.134, 15.52], [4.954, 0.669, 14.312], [5.583, 0.719, 19.219], [3.978, 8.377, 20.394], [0.993, 0.123, 13.869], [8.474, 9.764, 18.953], [4.901, 1.913, 19.93], [9.686, 7.18, 17.842], [2.956, 9.587, 14.919], [9.886, 10.514, 12.089], [9.387, 5.891, 16.865], [5.503, 6.163, 21.64], [6.897, 5.79, 21.163], [6.053, 7.524, 17.335], [5.655, 9.064, 15.456], [0.652, 9.482, 18.766], [4.627, 7.406, 19.306], [0.422, 0.95, 12.7], [4.107, 2.744, 18.927], [1.585, -0.043, 20.947], [5.286, 1.462, 15.606], [6.62, 6.778, 14.907], [3.053, 9.202, 19.474], [3.824, 0.066, 11.863], [1.775, 10.201, 19.474], [7.402, 4.645, 22.073], [2.694, 5.5, 16.889], [6.648, 7.901, 15.825], [2.517, 4.007, 16.998], [8.211, 1.894, 16.388], [1.664, 10.316, 15.29], [5.012, 9.15, 21.153], [7.676, 2.311, 17.834], [4.617, 2.817, 15.676], [3.606, 8.312, 17.105], [1.87, 6.266, 17.892], [7.814, 3.771, 10.718], [3.171, 5.425, 23.11], [4.555, 7.391, 17.694]]}, "run_times": ["melt and quench of 2 cells with the learned potential PET-MAD, 64 runs (186 atoms): 3,452 to 8,199 s each on 4 vCPUs (AMD EPYC, Intel Xeon).", "r²SCAN relaxation, 126 runs (186 atoms): 158 to 898 s each on 16 vCPUs (AMD EPYC, Intel Xeon).", "HSE06 single point, 4 runs (186 atoms): 742 to 1,096 s each on 16 vCPUs (AMD EPYC)."]}